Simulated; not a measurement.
{"series": "Permittivity and gap: Ruddlesden–Popper Baₙ₊₁TiₙO₃ₙ₊₁, stress-free", "what_changes": "n", "about": "These values are gathered from the members' own records, and the series may have further members that aren't given here. A pair of members is compared in the methods that have both. The methods disagree on it if two put it in opposite orders, each by more than any stated margin, and it's otherwise too close to tell if one is within that margin. Signs are counted likewise. A percentage is null where the mean size is within the margin. Agreement between methods doesn't show that they're right.", "quantities": [{"quantity": "1000 over the mean static permittivity", "methods_and_checks": ["DFT in VASP at 0 K, in small ordered cells, from structures that the learned potential PET-MAD proposed. Each functional has its own relaxations. A ferroelectric cell's permittivity is that of one frozen domain. So a dopant or strain that makes it more polar can lower it here, and yet raise it at room temperature, by bringing the Curie point nearer. No such permittivity has a check against measurements. Of the checks against measurements that bear on such cells, r²SCAN+rVV10 passed 2 and missed 2, as the members' records say."], "members": [{"member": "1", "note": "Its own record lists a doubt.", "r²SCAN+rVV10": 13.8, "PBEsol": 10.1, "LDA": 4.4}, {"member": "2", "note": "By formal charges, its ions' shifts give a polarisation in µC/cm² of 13.1 in r²SCAN+rVV10, 12.5 in PBEsol and 6 in the LDA. Its own record lists a doubt.", "r²SCAN+rVV10": 21.1, "PBEsol": 17.7, "LDA": 5.6}, {"member": "3", "note": "By formal charges, its ions' shifts give a polarisation in µC/cm² of 15.8 in r²SCAN+rVV10, 15.1 in PBEsol and 9.5 in the LDA. Its own record lists a doubt.", "r²SCAN+rVV10": 22.1, "PBEsol": 19.2, "LDA": 10.3}, {"member": "4", "note": "By formal charges, its ions' shifts give a polarisation in µC/cm² of 17.4 in r²SCAN+rVV10, 16.6 in PBEsol and 11.2 in the LDA. Its own record lists a doubt.", "r²SCAN+rVV10": 21.4, "PBEsol": 18.9, "LDA": 11.6}, {"member": "∞, the perovskite", "note": "By formal charges, its ions' shifts give a polarisation in µC/cm² of 23.4 in r²SCAN+rVV10, 22.7 in PBEsol and 17.7 in the LDA. Its own record lists a doubt.", "r²SCAN+rVV10": 20.5, "PBEsol": 17.9, "LDA": 11.2}], "agreement": {"margin": 0.4, "all methods": {"on_each_member's_sign": {"agree": 5, "disagree": 0}, "on_each_pair's_order": {"agree": 5, "disagree": 3, "too_close_to_tell": 2}}, "PBEsol against r²SCAN+rVV10": {"on_each_member's_sign": {"agree": 5, "disagree": 0}, "on_each_pair's_order": {"agree": 7, "disagree": 0, "too_close_to_tell": 3}, "mean_difference": -3.02, "mean_absolute_difference_as_percent_of_the_mean_size": 15.3, "mean_absolute_difference_in_changes_between_members_as_percent_of_their_mean_size": 18.3}, "LDA against r²SCAN+rVV10": {"on_each_member's_sign": {"agree": 5, "disagree": 0}, "on_each_pair's_order": {"agree": 5, "disagree": 3, "too_close_to_tell": 2}, "mean_difference": -11.2, "mean_absolute_difference_as_percent_of_the_mean_size": 56.4, "mean_absolute_difference_in_changes_between_members_as_percent_of_their_mean_size": 84.6}}}, {"quantity": "the permittivity between fields of ±1 MV/cm along the most polarisable axis", "methods_and_checks": ["DFT in VASP at 0 K, in small ordered cells, from structures that the learned potential PET-MAD proposed. Each functional has its own relaxations. Of the checks against measurements that bear on such cells, r²SCAN+rVV10 passed none and missed 1, as the members' records say."], "members": [{"member": "1", "note": "The field switches it in r²SCAN+rVV10. Its own record lists a doubt.", "r²SCAN+rVV10": 163.0, "PBEsol": 165.0, "LDA": 128.0}, {"member": "2", "note": "The field switches it in every functional. Its own record lists a doubt.", "r²SCAN+rVV10": 215.0, "PBEsol": 213.0, "LDA": 177.0}, {"member": "3", "note": "The field switches it in every functional. Its own record lists a doubt.", "r²SCAN+rVV10": 243.0, "PBEsol": 241.0, "LDA": 203.0}, {"member": "4", "note": "The field switches it in PBEsol and the LDA. Its own record lists a doubt.", "r²SCAN+rVV10": 51.4, "PBEsol": 152.0, "LDA": 219.0}, {"member": "∞, the perovskite", "note": "The field switches it in the LDA. Its own record lists a doubt.", "r²SCAN+rVV10": 53.4, "PBEsol": 66.4, "LDA": 259.0}], "agreement": {"margin": 6.1, "all methods": {"on_each_member's_sign": {"agree": 5, "disagree": 0}, "on_each_pair's_order": {"agree": 3, "disagree": 7}}, "PBEsol against r²SCAN+rVV10": {"on_each_member's_sign": {"agree": 5, "disagree": 0}, "on_each_pair's_order": {"agree": 9, "disagree": 0, "too_close_to_tell": 1}, "mean_difference": 22.3, "mean_absolute_difference_as_percent_of_the_mean_size": 16.5, "mean_absolute_difference_in_changes_between_members_as_percent_of_their_mean_size": 40.4}, "LDA against r²SCAN+rVV10": {"on_each_member's_sign": {"agree": 5, "disagree": 0}, "on_each_pair's_order": {"agree": 3, "disagree": 6, "too_close_to_tell": 1}, "mean_difference": 52.0, "mean_absolute_difference_as_percent_of_the_mean_size": 67.0, "mean_absolute_difference_in_changes_between_members_as_percent_of_their_mean_size": 127.9}}}, {"quantity": "the gap, in eV", "methods_and_checks": ["DFT in VASP at 0 K, in small ordered cells, from structures that the learned potential PET-MAD proposed. Each functional has its own relaxations, but for the hybrids and any G₀W₀, which are on the r²SCAN+rVV10 structures. Of the checks against measurements that bear on such cells, HSE06 passed 1 and missed none, as the members' records say."], "members": [{"member": "1", "note": "Its own record lists a doubt.", "r²SCAN+rVV10": 2.39, "PBEsol": 1.91, "LDA": 1.72, "HSE06": 3.53, "dielectric-dependent hybrid": 3.75}, {"member": "2", "note": "Its own record lists a doubt.", "r²SCAN+rVV10": 2.65, "PBEsol": 2.21, "LDA": 1.99, "HSE06": 3.78, "dielectric-dependent hybrid": 3.91}, {"member": "3", "note": "Its own record lists a doubt.", "r²SCAN+rVV10": 2.62, "PBEsol": 2.19, "LDA": 1.98, "HSE06": 3.75, "dielectric-dependent hybrid": 3.84}, {"member": "4", "note": "Its own record lists a doubt.", "r²SCAN+rVV10": 2.58, "PBEsol": 2.14, "LDA": 1.95, "HSE06": 3.71, "dielectric-dependent hybrid": 3.77}, {"member": "∞, the perovskite", "note": "Its own record lists a doubt.", "r²SCAN+rVV10": 2.75, "PBEsol": 2.32, "LDA": 2.13, "HSE06": 3.87, "dielectric-dependent hybrid": 3.88, "G₀W₀": 4.3}], "agreement": {"margin": 0.02, "all methods": {"on_each_member's_sign": {"agree": 5, "disagree": 0}, "on_each_pair's_order": {"agree": 7, "disagree": 1, "too_close_to_tell": 2}}, "PBEsol against r²SCAN+rVV10": {"on_each_member's_sign": {"agree": 5, "disagree": 0}, "on_each_pair's_order": {"agree": 9, "disagree": 0, "too_close_to_tell": 1}, "mean_difference": -0.444, "mean_absolute_difference_as_percent_of_the_mean_size": 17.1, "mean_absolute_difference_in_changes_between_members_as_percent_of_their_mean_size": 13.9}, "LDA against r²SCAN+rVV10": {"on_each_member's_sign": {"agree": 5, "disagree": 0}, "on_each_pair's_order": {"agree": 9, "disagree": 0, "too_close_to_tell": 1}, "mean_difference": -0.644, "mean_absolute_difference_as_percent_of_the_mean_size": 24.8, "mean_absolute_difference_in_changes_between_members_as_percent_of_their_mean_size": 16.5}, "HSE06 against r²SCAN+rVV10": {"on_each_member's_sign": {"agree": 5, "disagree": 0}, "on_each_pair's_order": {"agree": 10, "disagree": 0}, "mean_difference": 1.13, "mean_absolute_difference_as_percent_of_the_mean_size": 43.5, "mean_absolute_difference_in_changes_between_members_as_percent_of_their_mean_size": 5.1}, "dielectric-dependent hybrid against r²SCAN+rVV10": {"on_each_member's_sign": {"agree": 5, "disagree": 0}, "on_each_pair's_order": {"agree": 8, "disagree": 1, "too_close_to_tell": 1}, "mean_difference": 1.23, "mean_absolute_difference_as_percent_of_the_mean_size": 47.4, "mean_absolute_difference_in_changes_between_members_as_percent_of_their_mean_size": 67.1}}}]}